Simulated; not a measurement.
{"formula": "NaFeCl3", "space_group": "P2_1/m", "property": "altermagnetism and spin splitting", "method": {"name": "r²SCAN+U+rVV10 (U = 2.5 eV on Fe)", "program": "dft", "known_error": "Its classing of a given order agreed with a second analysis for all 137 antiferromagnets in our tests, so it is as sure as the calculated order and structure."}, "notes": ["These values belong to the calculated collinear order, which may well not be the real one, and another order would have others.", "The remaining notes are on the crystal's structure and ground state.", "In our tests on five chlorides and bromides, the gap in r²SCAN with a U was up to 1.5 eV too narrow.", "r²SCAN+U+rVV10 can choose the wrong magnetic order, or give one to a crystal that really has none."], "caution": "The crystal's structure or ground state is in some doubt; see the notes after the results.", "values": {"is_altermagnet": false, "largest_spin_moment_within_a_sphere_μB": 3.57}, "structure": {"cell": {"a": 6.912, "b": 3.764, "c": 8.876, "beta": 103.04}, "sites": [["Na", "2e", 0.2224, 0.25, 0.4486], ["Fe", "2e", 0.3579, 0.25, 0.84], ["Cl", "2e", 0.0251, 0.25, 0.6955], ["Cl", "2e", 0.5579, 0.25, 0.3341], ["Cl", "2e", 0.7024, 0.25, 0.9857]], "relaxed_in": "r²SCAN+U+rVV10 (U = 2.5 eV on Fe)", "starting_structure": "a calculated one from the Alexandria database"}, "ground_state": {"method": "r²SCAN+U+rVV10", "program": "dft", "energy_above_hull_meV_per_atom": 27, "magnetic_order": "antiferromagnetic", "kind_of_order_is_decided_in_this_method": false}, "notes_on_the_results": {"notes": ["In the calculated order, spins are parallel out to 6.91 Å, and opposed in all of the Fe–Fe pairs at 7.01 Å and in all at 7.14 Å. The real crystal's pattern can be another.", "It isn't an altermagnet, since a translation takes one spin's atoms to the other's, which makes the two spins' bands the same at every k-point. None of the orders that were searched is one.", "The remaining notes are on the crystal's structure and ground state.", "The crystal's relaxation moved far from the starting structure.", "The crystal's relaxation began in space group P-1 with 10 atoms in the primitive cell, and ended within 0.03 Å of the higher symmetry of space group P2_1/m.", "Another structure of this formula, one built by analogy in space group R-3, lies 13 meV per atom below the crystal.", "The magnetic order is undecided, since the lowest states are too close to rank with confidence."]}}